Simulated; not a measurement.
{"formula": "MgNiSiO4", "space_group": "Pnma", "property": "lattice thermal conductivity", "of": {"temperature_K": 600}, "method": {"name": "the phonons' Boltzmann equation with three-phonon, four-phonon and isotope scattering but none by spins, and wave-like tunnelling between branches, on forces from r²SCAN+U", "program": "The DFT code, phono3py 4.13 and FourPhonon 1.3, with our own scripts for the force constants", "known_error": "In our test of r²SCAN near 300 K on 44 crystals that are bonded in three dimensions, it lay typically 13% above single crystals' measured values and 50% above polycrystals', and one in ten was off by a factor of 2. None of those was a metal or a magnet, or held hydrogen."}, "notes": ["The crystal is taken as perfectly ordered, and any mixing of its elements on one kind of site, as in a solid solution, would usually lower the conductivity, and greatly if their masses differ widely.", "The conductivity is a mean over directions, for the perfect lattice as it is at 0 K, whether or not that survives to this temperature.", "The force constants were fitted to the forces in 50 randomly displaced supercells, with Born charges found by perturbation theory with PBEsol+U, on the crystal as relaxed in that, with a U of 6.2 eV on Ni.", "The forces are those of the antiferromagnetic state that was calculated, at 0 K. Heat that the spins carry is left out, and so is their scattering of phonons. That scattering would lower the lattice's part, above all where the spins are disordered. In our test at 300 K, MnF₂, MnO and MnTe, and NiO and Fe₂O₃ with a U, came out at 0.7 to 1.4 times their measured conductivities, but Cr₂O₃ at 3.4 times.", "The strongest bonds set the cubic forces' share, which says little of a loosely held atom.", "The carriers' medians are weighted by the heat that each mode carries, and that of the free path needn't be the product of the other two. These medians follow whichever modes still carry the heat, so more scattering can raise them.", "Branches are counted from the lowest at each wavevector.", "The phonons' mesh has 189 wavevectors, and a listed mode's share of the heat is that of all its equivalent wavevectors together. The modes nearest Γ also stand for the longer waves that the mesh misses, so their shares, and those of the lowest frequencies, depend on the mesh.", "Tunnelling between branches is in the conductivity, and is left out of the shares of the heat and of the medians.", "An element's sites are numbered in the order in which the structure lists them.", "The heat capacity and the diffusivity too are the vibrations' alone.", "Wavevectors q are in the reciprocal axes of the conventional cell.", "The remaining notes are on the crystal's structure and ground state.", "In our tests on oxides of divalent Mn or Ni, the gap in r²SCAN with a U was mostly too narrow, by up to 1.8 eV.", "r²SCAN+U can choose the wrong magnetic order, or give one to a crystal that really has none."], "caution": "The crystal's structure or ground state is in some doubt; see the notes after the results.", "values": {"conductivity_W_per_m_K": 5.2, "conductivity_by_axis_W_per_m_K": {"a": 3.9, "b": 5.4, "c": 6.2}, "isotopically_pure_conductivity_W_per_m_K": 5.2, "conductivity_in_100_nm_grains_W_per_m_K": 4.2, "conductivity_by_axis_within_one_100_nm_grain_W_per_m_K": {"a": 3.1, "b": 4.5, "c": 4.9}, "frequency_below_which_heat_is_carried_in_100_nm_grains_cm-1": {"50%": 115, "90%": 314}, "percent_of_heat_by_the_lowest_three_branches_in_100_nm_grains": 59, "lattice_thermal_diffusivity_mm2_per_s": 1.4, "isochoric_heat_capacity_MJ_per_m3_K": 3.61, "heat_carriers": {"median_free_path_nm": 14, "median_speed_km_per_s": 4.3, "median_lifetime_ps": 3.3, "percent_of_heat_capacity_that_carries_half_the_heat": 0.85}, "frequency_below_which_heat_is_carried_cm-1": {"50%": 97, "90%": 257}, "percent_of_heat_by_frequency_cm-1": {"0 to 100": 52, "100 to 150": 24, "150 to 200": 10, "200 to 250": 4, "250 to 300": 2, "300 to 350": 2, "350 to 400": 1, "400 to 450": 1, "over 450": 5}, "percent_of_heat_by_branch": {"1": 20, "2": 29, "3": 18, "4": 5, "5": 5, "6": 2, "7 to 84": 21}, "modes_that_carry_the_most_heat": [{"branch": 3, "at": "q = (0, 0, 1/9)", "equivalent_wavevectors": 2, "frequency_cm-1": 70, "speed_km_per_s": 8.8, "lifetime_ps": 15, "percent_of_heat": 5.8}, {"branch": 2, "at": "q = (1/3, 0, 1/9)", "equivalent_wavevectors": 4, "frequency_cm-1": 63, "speed_km_per_s": 4.5, "lifetime_ps": 18, "percent_of_heat": 4.6}, {"branch": 2, "at": "q = (0, 1/7, 1/9)", "equivalent_wavevectors": 4, "frequency_cm-1": 55, "speed_km_per_s": 4.8, "lifetime_ps": 18, "percent_of_heat": 4.0}, {"branch": 2, "at": "q = (1/3, 1/7, 1/9)", "equivalent_wavevectors": 8, "frequency_cm-1": 74, "speed_km_per_s": 4.5, "lifetime_ps": 7.8, "percent_of_heat": 3.2}, {"branch": 3, "at": "q = (0, 1/7, 0)", "equivalent_wavevectors": 2, "frequency_cm-1": 62, "speed_km_per_s": 7.6, "lifetime_ps": 9.0, "percent_of_heat": 2.8}, {"branch": 3, "at": "q = (1/3, 0, 0)", "equivalent_wavevectors": 2, "frequency_cm-1": 81, "speed_km_per_s": 6.8, "lifetime_ps": 6.7, "percent_of_heat": 2.6}, {"branch": 3, "at": "q = (0, 1/7, 1/9)", "equivalent_wavevectors": 4, "frequency_cm-1": 91, "speed_km_per_s": 7.8, "lifetime_ps": 3.6, "percent_of_heat": 2.1}, {"branch": 1, "at": "q = (1/3, 1/7, 1/9)", "equivalent_wavevectors": 8, "frequency_cm-1": 67, "speed_km_per_s": 4.2, "lifetime_ps": 5.6, "percent_of_heat": 2.0}], "heat_capacity_weighted_anharmonic_linewidth_percent_of_frequency": 3.0, "cubic_forces_at_classical_thermal_displacements_percent_of_harmonic": 19, "four_phonon_percent_of_heat_carrying_phonons_scattering": 8, "tunnelling_percent_of_conductivity": 13}, "structure": {"cell": {"a": 10.073, "b": 5.961, "c": 4.755}, "sites": [["Mg", "4a", 0, 0, 0], ["Ni", "4c", 0.2262, 0.25, 0.4954], ["Si", "4c", 0.405, 0.25, 0.9288], ["O", "4c", 0.0538, 0.25, 0.7208], ["O", "4c", 0.4092, 0.25, 0.2681], ["O", "8d", 0.1639, 0.5313, 0.2768]], "relaxed_in": "r²SCAN+U (U = 2.4 eV on Ni)", "starting_structure": "a calculated one from the Materials Project"}, "ground_state": {"method": "r²SCAN+U", "program": "dft", "energy_above_hull_meV_per_atom": 29, "magnetic_order": "antiferromagnetic"}, "notes_on_the_results": {"notes": ["The conductivity would be 8% higher without four-phonon scattering, and unchanged in the relaxation-time approximation.", "Our own correction for the longest sound waves, which phono3py's mesh samples poorly, gives 13% of the conductivity.", "The grains' walls are taken to scatter every phonon. The conductivity in grains includes 0.70 W/(m K) of tunnelling, which was calculated again with the walls' scattering added to the modes' widths. The values by axis within one grain include tunnelling.", "Tunnelling isn't calculated again for the mean values without four-phonon scattering and with one isotope of each element, but is held at 0.69 W/(m K).", "By the fitted force constants, the lowest optical mode at Γ is 112 cm⁻¹, moving the atoms mostly along b, with 35% of its kinetic energy on O (14% on O1 and 14% on O3), 30% on Mg, 19% on Ni and 17% on Si; and the lowest mode of the waves that double the cell, at q = (1/2, 0, 0), is 69 cm⁻¹, moving the atoms mostly along b, with 36% of its kinetic energy on O (18% on O3), 32% on Ni, 16% on Si and 15% on Mg. A mode can be low because its atoms are heavy, so these shares needn't show which atom is held most loosely.", "A separate calculation of its harmonic spectrum, by frozen waves, found no imaginary mode at its own wavevectors.", "The remaining notes are on the crystal's structure and ground state.", "The crystal lies 29 meV per atom above another structure of this formula, one from OQMD in space group Pnma too but with its atoms arranged differently."]}, "run_times": {"this_property": ["Drawing of randomly displaced supercells: 2 s on 4 vCPUs (Intel Xeon).", "r²SCAN+U single point, 54 runs (spin-polarised): from 36 s (112 atoms, 2 k-points) to 5.0 min (140 atoms, 2 k-points) on 4 vCPUs, summing to 1.8 h.", "PBEsol+U single point, 2 runs (28 atoms, spin-polarised): 20 s (36 k-points) and 95 s (144 k-points) on 4 vCPUs.", "PBEsol+U relaxation (28 atoms, 36 k-points, spin-polarised, 5 steps): 30 s on 4 vCPUs (AMD EPYC 9R45).", "PBEsol+U single point with band energies, 2 runs (28 atoms, 144 k-points, spin-polarised): 53 s (bands at 32 k-points) and 4.6 min (bands at 72 k-points) on 4 vCPUs.", "PBEsol+U DFPT permittivity and Born charges with their ground state (28 atoms, 36 k-points, 144-point k-mesh for the field's response in a reduced basis, spin-polarised): 1.7 min on one H100 GPU.", "phono3py and FourPhonon, phonon Boltzmann transport with three-phonon scattering and randomly sampled four-phonon processes, after a fit of force constants to given forces (28 atoms, 189 three-phonon q-points): 6.1 min on 16 vCPUs (AMD EPYC).", "Together these used 9.3 vCPU-hours and 1.7 min of an H100."]}}